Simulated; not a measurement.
{"subject": "Segregation of Ag in place of Cu to the coincidence interface of Al-terminated θ-CuAl2(001) with two sheets of graphene", "series": ["Guests in place of Cu at the coincidence interface of Al-terminated θ-CuAl2(001) with two sheets of graphene, in which the guest changes", "Ag in place of Cu at the interfaces of CuAl2 (θ phase), in which the other material or the faces that meet changes"], "method": "Plane-wave PAW r²SCAN+rVV10, at a cutoff of 450 eV, with no spin–orbit coupling, zero-point energy or entropy. The periodic cell has 170 sites and one guest for every 1.08 nm² of the interface, 8.5 Å from its images. Its size is fixed, and its second interface, whose atoms are held, is 13.3 Å away across the CuAl2. The learned potential PET-MAD proposed forms at the interface from 32 starts. r²SCAN+rVV10 relaxed 5 of those forms, mostly the likeliest to be lowest. The perfect crystal, in a cell of 96 sites, was searched likewise. Throughout, the perfect crystal included, the guest replaces one Cu atom. It may prefer another sort of site, which isn't compared here. A guest beside a vacancy wasn't tried, and a large one may lie lower there. Nor was it tried on the sites of the C or inside that, where it may lie lower. Relaxations ran to 0.015 eV/Å, looser than the program's default, on 5 k-points with a Gaussian smearing of 0.25 eV. Each energy is a single point on 27 k-points, at a smearing of 0.15 eV, with a search for lower electronic states, extrapolated to no smearing. In those the program solves a few k-points and interpolates to the rest, which isn't its default, and the search's trials take a coarser mesh. The other cells' meshes are about as dense. The other methods are such single points on r²SCAN+rVV10's lowest structures, scaled to their own volume of CuAl2: rev-vdW-DF2 (390 eV, lengths × 1.0121) and RPBE+D4 (390 eV, lengths × 0.9952). Neighbours are an element's atoms up to 1.25 times as far as its nearest. A Bader charge is left out where the program warned that the basins are ill-defined. A segregation energy is a form's energy less that of the guest's lowest form in the perfect crystal, so a negative one means that the interface binds it. Whether the guest would dissolve or precipitate isn't tested.", "known_errors": "In our tests on 6 cases at interfaces, twice the area moved the lowest segregation energy by 0.04 eV on average (8% of the mean size, and at most 0.11 eV), and the change in the work of separation by 0.07 eV on average (8% of the mean size, and at most 0.18 eV). Harder searches on other potentials found a form over 0.05 eV lower, in the bulk or at the interface, in none of 20 random cases, and on the faces in 4 of 20. None of those tests had a compound wire or SiO2. ", "lab_check": "Too few measurements could be compared to pass or fail our segregation energies at interfaces. Against the only one, a loosely measured enthalpy at Al's interface with Al₂O₃, r²SCAN bound the guest too weakly, by 57% of the measured size.", "clean_interface": {"method": "r²SCAN+rVV10", "surface_cells_of_wire_and_partner": [3, 20], "angle_between_their_shortest_lattice_vectors_deg": 15.0, "wire_strain_percent": 0, "partner_principal_strains_percent": [3.5, -0.4], "wire_thickness_A": 13.3, "partner_thickness_A": 6.5, "wire_atoms_in_a_full_layer": 18, "wire_atoms_added_at_the_interface": 0, "wires_outer_layers": [{"atoms": 12, "spacing_from_the_partners_first_layer_A": 3.49}, {"atoms": 6, "spacing_from_the_partners_first_layer_A": 4.45}], "pairs_across_the_interface": {"Al-C": {"shortest_A": 3.5}, "Cu-C": {"shortest_A": 4.48}}, "work_of_separation_J_m2": 0.35, "work_of_parting_one_layer_within_the_wire_J_m2": 2.4, "found_by": "learned potentials' searches over translations and the number of the wire's formula units, with the lowest forms relaxed in r²SCAN+rVV10. The orientation and termination were chosen, and the interface was kept sharp."}, "doubts": ["Some of these results are doubtful; see the notes after them."], "in_the_perfect_crystal": [{"form": "in place of Cu", "r²SCAN+rVV10": {"site_without_the_guest": {"neighbours": "2 Cu at a mean 2.39 Å and 8 Al at a mean 2.55 Å", "Voronoi_volume_A3": 12.0}, "guest_to_neighbours_A": {"Cu": [2.46, 2.46], "Al": [2.64, 2.64, 2.64, 2.64, 2.64, 2.64, 2.64, 2.64]}, "guest_Voronoi_volume_A3": 13.3, "largest_move_of_the_host_A": 0.09, "guest_Bader_charge_e": -2.26}}], "at_the_interface": [{"form": "in place of Cu, 2.7 Å from the plane", "such_places_per_nm2": 1.86, "r²SCAN+rVV10": {"site_without_the_guest": {"neighbours": "1 Cu at a mean 2.47 Å and 8 Al at a mean 2.54 Å", "Voronoi_volume_A3": 13.6}, "guest_off_that_site_A": 0.31, "guest_to_neighbours_A": {"Al": [2.58, 2.58, 2.6, 2.6, 2.76, 2.77, 2.78, 2.78], "Cu": [2.69]}, "guest_Voronoi_volume_A3": 16.8, "largest_move_of_the_host_A": 0.26, "segregation_energy_eV": -0.43}}, {"form": "in place of Cu, 2.7 Å from the plane", "such_places_per_nm2": 1.86, "r²SCAN+rVV10": {"site_without_the_guest": {"neighbours": "1 Cu at a mean 2.45 Å and 8 Al at a mean 2.53 Å", "Voronoi_volume_A3": 13.4}, "guest_off_that_site_A": 0.33, "guest_to_neighbours_A": {"Al": [2.57, 2.58, 2.59, 2.6, 2.76, 2.77, 2.78, 2.78], "Cu": [2.69]}, "guest_Voronoi_volume_A3": 16.7, "largest_move_of_the_host_A": 0.29, "segregation_energy_eV": -0.39}}, {"form": "in place of Cu, 2.7 Å from the plane", "such_places_per_nm2": 1.86, "r²SCAN+rVV10": {"site_without_the_guest": {"neighbours": "1 Cu at a mean 2.45 Å and 8 Al at a mean 2.53 Å", "Voronoi_volume_A3": 13.4}, "guest_off_that_site_A": 0.33, "guest_to_neighbours_A": {"Al": [2.57, 2.58, 2.59, 2.61, 2.76, 2.77, 2.78, 2.78], "Cu": [2.69]}, "guest_Voronoi_volume_A3": 16.8, "largest_move_of_the_host_A": 0.31, "segregation_energy_eV": -0.39}}], "lowest_form": {"segregation_energy_eV": {"r²SCAN+rVV10": -0.43, "rev-vdW-DF2": -0.34, "RPBE+D4": -0.49}, "agreement": "The methods agree on the sign. In r²SCAN+rVV10, rev-vdW-DF2 and RPBE+D4 the interface binds the guest. They span 0.15 eV, or 31% of the largest."}, "cohesion": {"method": "The cell is parted between its two materials by 13 Å of vacuum, with a dipole correction, and relaxed. The change in the work of separation is the guest's energy on the faces less that in its lowest form at the interface (Rice and Wang's measure), so a positive one strengthens it and a negative one embrittles it. This is ideal brittle parting, with no plasticity, and it matters only as far as the guest gathers there. r²SCAN+rVV10 relaxed 1 of the potential's forms on the faces. The two materials stay joined at the cell's second interface.", "lab_check": "This sort missed its lab check, of the sign of a guest's effect on adhesion. With the guest in the lowest form that counted on either face, r²SCAN (in some cases r²SCAN+rVV10) had the right sign in 12 of 13 cases where it lowers a measured adhesion, and in 6 of 11 where it raises one (3 of 11 before we found values on oxides' faces unsound, and stopped counting them). With the guest kept on the wire's face those were 9 of 13 and 9 of 11. Most of the measurements are loose, and a bare face can be far more reactive than a real one.", "doubts": ["Some of these results are doubtful; see the notes after them."], "with_the_guest_on_the_face_of_the_wire": {"form": "in place of Cu, 0.6 Å beneath the outermost plane of the face of CuAl2, though open to the vacuum", "r²SCAN+rVV10": {"site_without_the_guest": {"neighbours": "1 Cu at a mean 2.45 Å and 8 Al at a mean 2.53 Å", "Voronoi_volume_A3": 13.6}, "guest_off_that_site_A": 0.32, "guest_to_neighbours_A": {"Al": [2.57, 2.57, 2.6, 2.6, 2.76, 2.76, 2.77, 2.77], "Cu": [2.68]}, "largest_move_of_the_host_A": 0.27, "guest_Bader_charge_e": -2.16, "change_in_work_function_eV": -0.01, "segregation_energy_eV": -0.39}, "change_in_work_of_separation_eV_per_guest": {"r²SCAN+rVV10": 0.04, "rev-vdW-DF2": 0.04, "RPBE+D4": 0.11}, "at_this_coverage": {"r²SCAN+rVV10": {"J_m2": 0.01, "percent_of_the_clean_work": 1.7}}, "agreement": "In RPBE+D4 it raises the work of this parting, which may not be the easiest. In r²SCAN+rVV10 and rev-vdW-DF2 the value is within 0.05 eV of zero. They span 0.07 eV, or 64% of the largest."}, "with_the_guest_on_the_face_of_the_other_material": "No form there counted, so there's no value, though that parting may be the easier one.", "notes_on_the_results": {"doubts": ["In RPBE+D4, on the faces, the program questioned a state or an energy (dispersion_reference_change)."]}}, "structure": {"about": "The lowest form at the interface, relaxed in r²SCAN+rVV10, in Å, from the guest outwards. The interface is normal to z.", "cell": [[5.99, 5.99, 0.0], [-11.981, 5.99, 0.0], [-0.42, -0.42, 19.72]], "atoms": "Ag 0.00 0.00 0.00; Al 0.86 2.34 0.66; Al -0.86 -2.34 0.66; Al 2.33 -0.93 0.67; Al -2.34 0.92 0.67; Cu 0.00 0.00 -2.69; Al 2.07 0.97 -1.55; Al -2.08 -0.97 -1.55; Al -0.98 2.07 -1.58; Al 0.98 -2.07 -1.58; C 0.37 0.41 4.13; C -0.63 -0.59 4.13; Al 4.07 0.98 0.66; Cu 3.00 3.00 -0.31; Al -4.08 -0.98 0.67; Al -1.06 4.08 0.66; Al 1.06 -4.09 0.66; Cu -3.03 3.01 -0.37; Cu 3.03 -3.01 -0.37; Al 0.92 3.96 -1.68; Al -0.92 -3.95 -1.68; Al -3.96 0.94 -1.68; Al 3.96 -0.94 -1.68; C 1.76 0.01 4.13; C -0.03 1.80 4.13; Al 0.96 2.00 -3.94; Al -0.98 -2.02 -3.95; Al 2.01 -0.96 -3.97; Al -2.02 0.96 -3.97; C -0.23 -1.99 4.13; C -2.02 -0.19 4.13; C 2.17 -1.39 4.12; C -1.43 2.21 4.13; C 1.16 -2.39 4.13; C -2.43 1.20 4.12; Cu 2.99 2.99 -2.77; C 2.77 1.01 4.14; Cu -2.99 3.00 -2.82; Cu 3.00 -3.00 -2.82; C 0.97 2.81 4.14; Cu -0.01 -0.01 -5.14; C -1.23 -2.99 4.13; C -3.03 -1.19 4.13; C 2.36 2.40 4.14; Al 5.09 -2.05 0.60; Al -5.09 2.06 0.60; C -2.62 -2.58 4.14; Al -2.06 5.05 -1.70; Al 2.06 -5.05 -1.70; Al -3.95 -0.96 -4.01; Al 3.95 0.95 -4.02; Al 0.95 -3.94 -4.03; Al -0.95 3.95 -4.03; C 3.56 -1.79 4.13; C -1.83 3.60 4.13; C 1.57 -3.78 4.13; C -3.82 1.61 4.13; C 4.16 0.61 4.13; Cu 6.02 -0.03 -0.43; Cu -6.02 0.03 -0.43; C -4.42 -0.79 4.13; C 4.56 -0.79 4.14; C -0.83 4.60 4.13; C 0.57 -4.79 4.13; C -4.83 0.61 4.13; C 3.97 -3.18 4.14; C 2.96 -4.19 4.14; C -3.22 4.00 4.13; Al 5.05 -3.93 -1.68; Al -5.05 3.93 -1.69; C -4.23 3.00 4.14; Cu -6.00 0.01 -2.84; Cu 6.00 -0.01 -2.85; Cu 2.99 2.98 -5.17; Cu 2.99 -2.98 -5.20; Cu -2.98 2.99 -5.21; Al 2.02 0.94 -6.35; Al -2.05 -0.97 -6.36; Al 0.94 -2.05 -6.36; Al -0.94 2.03 -6.37; Al -5.02 2.04 -4.04; Al 5.03 -2.03 -4.04; C 5.16 1.61 4.13; C -5.42 -1.79 4.14; C 5.96 -1.19 4.14; C -6.22 1.01 4.14; Al 0.94 3.94 -6.38; Al -3.92 0.95 -6.39; Al 3.96 -5.02 -4.04; Al -3.95 5.02 -4.05; Cu -0.02 -0.03 -7.57; Al 3.94 -0.93 -6.40; C -0.66 -0.66 7.51; C -1.07 0.74 7.46; C 0.74 -1.07 7.47; C -0.06 1.74 7.43; C 1.74 -0.06 7.44; C 5.36 -3.59 4.15; C 1.33 1.32 7.46; C 3.37 -5.58 4.14; C -1.67 -1.67 7.46; C -2.46 1.13 7.45; C 1.13 -2.46 7.45; Cu -5.98 0.00 -5.22; Cu 5.99 0.01 -5.22; C 6.36 -2.58 4.15; C -0.46 3.13 7.43; C 3.13 -0.47 7.43; C 6.96 -0.19 4.14; Al 8.05 -0.93 0.58; C -1.26 -3.06 7.43; C -3.06 -1.26 7.44; Al -8.07 0.91 0.57; C 0.13 -3.46 7.43; C -3.46 0.13 7.43; C 2.33 2.33 7.51; C -7.22 0.01 4.14; Al 5.03 2.05 -6.39; Al 2.06 -5.03 -6.39; Al -2.04 5.05 -6.39; C -2.86 2.53 7.50; C 2.53 -2.86 7.51; C -1.85 3.54 7.45; C 3.54 -1.85 7.45; C 4.13 0.54 7.45; C 3.74 1.93 7.46; Cu 2.97 2.97 -7.58; Cu 3.01 -2.98 -7.60; Cu -2.98 3.00 -7.60; C -4.06 -2.26 7.47; C -4.85 0.54 7.45; C 0.54 -4.85 7.45; Al 0.91 2.00 -8.71; Al 2.02 -0.96 -8.72; Al -2.07 0.94 -8.72; Al -1.00 -2.09 -8.71; Al 5.05 -3.93 -6.39; Al -5.03 3.95 -6.41; C -4.26 2.93 7.48; C 2.94 -4.26 7.50; C 4.92 -2.27 7.44; C -2.27 4.92 7.45; C -5.26 1.93 7.44; C 5.53 0.14 7.50; C 1.93 -5.26 7.45; C 8.35 -0.59 4.14; C -5.45 -1.87 7.45; C -5.85 -0.47 7.51; Al 3.94 0.93 -8.72; Al 0.97 -3.92 -8.72; Al -3.95 -0.98 -8.72; Al -0.92 3.97 -8.72; C 5.93 -1.27 7.48; Cu -5.98 0.01 -7.60; Cu 6.00 0.01 -7.61; Cu -0.50 -0.50 9.76; C -4.66 4.33 7.44; C -3.66 5.33 7.43; C -6.65 2.33 7.43; Al -5.02 2.07 -8.72; Al 5.06 -2.02 -8.72; Cu 2.49 2.49 9.76; C -7.25 -0.06 7.50; Cu -3.36 2.61 9.75; Cu 2.61 -3.37 9.75; C -7.65 1.33 7.46; Al -3.92 5.07 -8.72; Cu 5.61 -0.37 9.75; Cu -6.37 -0.38 9.75; Al -8.00 0.98 -8.73"}, "notes_on_the_results": {"doubts": ["In RPBE+D4, at the interface, the program questioned a state or an energy (dispersion_reference_change)."]}, "run_times": ["r²SCAN+rVV10 stresses of the perfect crystal, for its lattice, in the DFT code (6 atoms): 122 s on 16 vCPUs (AMD EPYC).", "relaxations with the learned potential PET-MAD, which propose the guest's sites, 3 runs (96 to 170 atoms): 66 to 518 s each on 16 vCPUs (AMD EPYC, Intel Xeon).", "r²SCAN+rVV10 relaxation, 13 runs (96 to 170 atoms): 61 to 1,996 s each on 8 vCPUs (AMD EPYC, AMD EPYC 9755, Intel Xeon, Intel Xeon 6975P-C).", "r²SCAN+rVV10 single point, with a search for lower electronic states, in the DFT code, 2 runs (96 atoms): 404 s each on 8 vCPUs (Intel Xeon).", "rev-vdW-DF2 stresses of the perfect crystal, for its lattice, in the DFT code (6 atoms): 88 s on 16 vCPUs (AMD EPYC).", "rev-vdW-DF2 single point, with a search for lower electronic states, in the DFT code, 2 runs (96 atoms): 165 to 212 s each on 8 vCPUs (AMD EPYC).", "RPBE+D4 stresses of the perfect crystal, for its lattice, in the DFT code (6 atoms): 64 s on 16 vCPUs (AMD EPYC).", "RPBE+D4 single point, with a search for lower electronic states, in the DFT code, 2 runs (96 atoms): 189 to 210 s each on 8 vCPUs (AMD EPYC, Intel Xeon).", "r²SCAN+rVV10 single point, with a search for lower electronic states, in the DFT code, 2 runs (170 atoms): 30 to 40 s each on one H200.", "r²SCAN+rVV10 single point, with a search for lower electronic states, in the DFT code, 4 runs (170 atoms): 33 to 49 s each on one H100.", "rev-vdW-DF2 single point, with a search for lower electronic states, in the DFT code, 2 runs (170 atoms): 23 to 37 s each on one H100.", "rev-vdW-DF2 single point, with a search for lower electronic states, in the DFT code, 2 runs (170 atoms): 19 to 22 s each on one H200.", "RPBE+D4 single point, with a search for lower electronic states, in the DFT code, 2 runs (170 atoms): 20 to 26 s each on one H100.", "RPBE+D4 single point, with a search for lower electronic states, in the DFT code, 2 runs (170 atoms): 18 to 20 s each on one H200."]}